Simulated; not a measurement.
{"material": "amorphous Si₅₆Ca₃₂Al₁₂ oxide", "nominal_atomic_percent": {"Al": 4.58, "Ca": 12.21, "O": 61.83, "Si": 21.37}, "how_its_cells_were_made": "The learned potential PET-MAD-S 1.6 cooled 6 melts of about 98 atoms (starting temperature 4000 to 4200 K) at 88 to 93 K/ps, with its pressure corrected to DFT's, to 45% of their starting temperature, and then to 300 K in a few ps. VASP, in r²SCAN+rVV10 without spin, then relaxed each glass's atoms and volume at 0 K. Springs kept the hot anions from pairing. So fast a quench leaves more disorder than a real glass has, and the composition may really crystallise or unmix.", "cell": "Number 3 of 6. One cell's values scatter about the glass's.", "atoms_in_the_cell": {"Al": 6, "Ca": 12, "O": 63, "Si": 21}, "structure": {"method": "A learned potential's quench, last relaxed in r²SCAN+rVV10 by our DFT code.", "cubic_cell_side_angstrom": 11.114, "positions_angstrom": {"Al": [[9.33, 4.87, 2.02], [3.45, 0.85, 3.73], [2.54, 6.84, 2.49], [0.91, 9.48, 0.9], [7.31, 6.16, 5.5], [9.52, 9.21, 2.31]], "Ca": [[10.32, 8.42, 5.09], [8.29, 8.15, 10.6], [6.46, 10.34, 2.1], [9.33, 4.56, 9.25], [2.4, 9.17, 5.9], [7.69, 2.77, 6.15], [7.45, 1.94, 9.61], [0.51, 2.04, 0.26], [9.7, 0.46, 7.89], [3.21, 2.55, 9.29], [5.45, 4.99, 2.83], [0.27, 8.45, 8.75]], "O": [[5.44, 1.52, 6.17], [7.58, 4.06, 10.62], [2.29, 8.5, 1.47], [6.66, 6.87, 4.02], [4.23, 3.81, 6.84], [1.18, 6.15, 1.65], [7.01, 8.15, 1.6], [1.27, 5.2, 8.06], [7.69, 5.54, 2.13], [9.67, 3.12, 2.0], [5.67, 3.66, 4.64], [7.35, 8.53, 8.19], [10.68, 8.21, 0.69], [4.02, 10.72, 4.91], [6.56, 10.82, 4.55], [6.37, 5.52, 6.82], [8.68, 0.66, 5.89], [9.79, 9.17, 7.19], [3.68, 0.04, 9.52], [0.13, 9.56, 2.68], [5.5, 3.29, 1.1], [4.7, 1.12, 2.5], [9.87, 5.72, 0.57], [0.65, 10.3, 5.07], [1.85, 9.97, 7.88], [5.56, 0.78, 0.15], [10.48, 5.12, 6.24], [10.25, 5.29, 3.49], [0.75, 6.57, 10.2], [5.36, 5.54, 10.78], [3.26, 5.33, 3.35], [2.07, 0.16, 2.97], [10.8, 1.02, 3.22], [8.22, 4.74, 5.09], [0.01, 11.0, 0.65], [4.49, 9.66, 0.66], [9.7, 9.84, 9.78], [8.68, 10.16, 1.03], [3.33, 2.25, 4.76], [9.37, 1.26, 10.55], [5.87, 9.76, 9.67], [8.74, 2.81, 8.04], [9.12, 7.63, 2.97], [1.35, 1.09, 9.34], [4.32, 6.05, 8.34], [8.47, 7.3, 6.11], [3.69, 7.54, 10.36], [2.86, 4.95, 10.13], [1.8, 5.12, 5.54], [4.11, 6.3, 5.79], [5.34, 3.11, 9.61], [1.68, 9.65, 10.4], [4.21, 7.1, 1.78], [3.17, 2.08, 0.43], [9.31, 7.01, 8.75], [8.21, 1.38, 3.42], [0.8, 7.38, 6.62], [2.32, 7.44, 4.19], [8.85, 9.98, 3.8], [5.53, 10.05, 6.95], [7.47, 0.16, 8.29], [0.42, 3.9, 10.14], [9.93, 2.96, 4.7]], "Si": [[8.77, 7.97, 7.55], [2.89, 6.0, 4.75], [0.8, 5.78, 6.62], [0.64, 10.86, 3.58], [4.83, 10.64, 10.5], [8.18, 0.13, 4.51], [4.61, 1.89, 1.07], [5.39, 11.06, 5.69], [4.61, 2.86, 5.51], [3.72, 8.21, 0.74], [1.29, 5.12, 9.67], [9.81, 4.59, 4.85], [6.6, 9.97, 8.21], [7.59, 7.09, 2.68], [6.0, 4.02, 10.75], [0.08, 6.64, 0.62], [4.09, 6.03, 9.91], [2.05, 10.76, 9.26], [4.79, 5.37, 6.95], [9.67, 2.15, 3.29], [9.69, 10.89, 11.01]]}}, "density": {"method": "The volume that VASP's r²SCAN+rVV10 gave after the learned potential's quench.", "known_error": "It was 4% from the measured density (root mean square) in 45 oxide glasses and dense films.", "g_per_cm3": 2.71}, "thermal_conductivity": {"method": "Calculated by the harmonic theory of Allen and Feldman, in r²SCAN+rVV10 without spin, by our plane-wave PAW DFT code. That relaxed the cell's atoms again at its volume, to 0.003 eV/Å, and found its force constants by perturbation theory, at 500 eV and Γ. They were interpolated to 4×4×4 wavevectors, with the long-ranged forces of the Born charges. A mode's diffusivity sums its couplings to the others by the heat flux, and we gave that sum's delta function a Gaussian's standard deviation of 1.3 meV, which is four spacings of the lower half of the modes. The modes have Bose–Einstein statistics, and the structure is frozen at every temperature. Anharmonicity, the long free paths of sound waves, any electrons' heat and a film's interfaces are left out.", "known_error": "It usually reads low, and it failed its check on films. For about 55 bulk oxide glasses at room temperature, it gave a median 0.8 of the measured value, and 0.65 to 1.1 for eight in ten. About a quarter of those were measured as diffusivities, which we multiplied by our own heat capacities. For 19 oxide and nitride films the median was 0.8 too, but that range was 0.5 to 1.6, and it predicted the changes between one laboratory's films no better than assuming none. In–Zn and In–Ga–Zn oxides read 0.45 to 0.75, and no oxide of Hf or Zr could be checked. Other temperatures are nearly unchecked, and the cold values can be much lower still, as Si₃N₄'s was at 100 K.", "at_300_k_w_per_m_k": 0.836, "along_x_y_and_z_at_300_k_w_per_m_k": [0.741, 0.848, 0.918], "by_temperature_w_per_m_k": {"100 K": 0.432, "150 K": 0.595, "200 K": 0.704, "250 K": 0.78, "300 K": 0.836, "400 K": 0.91, "500 K": 0.956, "600 K": 0.985}}, "dielectric_response": {"method": "Perturbation theory in r²SCAN+rVV10 by our DFT code, on a shifted 2×2×2 mesh, with the ions' part from the harmonic modes at Γ. One soft mode can dominate that part in a cell.", "known_error": "These weren't themselves checked against measurements. In 356 oxide cells both constants were a median 2% above those of a method in VASP, whose static constant erred by about 25% against measured oxides. That one was 1.6 to 1.8 times too high for five of nine films with much La or Zr, and only 0.4 to 0.6 of the four highest measured constants, those of Nb₂O₅, SrTa₂O₆, LaLuO₃ and a bismuth borate.", "electronic_dielectric_constant": 2.55, "static_dielectric_constant": 7.71, "mean_born_charges_e": {"Al": 2.73, "Ca": 2.35, "O": -1.72, "Si": 3.05}}, "run_times": ["r²SCAN+rVV10 relaxation, perturbation theory with a field and Allen–Feldman sums in our DFT code (102 atoms): 484 s on 16 vCPUs (AMD EPYC)."]}